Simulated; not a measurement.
{"property": "capture of carriers at a defect's level", "host": "α-quartz SiO₂", "formula": "SiO2", "space_group": "P3_221", "defect": "Ga on a site of Si next to Ga on a site of Si", "symbol": "Ga_Si–Ga_Si", "level": "(-1/-2)", "series": ["Capture at the levels of Ga_Si–Ga_Si in α-quartz SiO₂", "Capture at the (-1/-2) level of Ga_Si in α-quartz SiO₂, alone and with a neighbouring defect"], "method": "Every value is calculated by DFT, and not measured, in our plane-wave PAW DFT code. Each is under its method's name: the screened hybrid HSE06; DD-r²SCAN, which is r²SCAN with a share of 1/ε∞ = 0.417 of unscreened exact exchange; the middle-range hybrid HISS; or plain r²SCAN, whose gap is too narrow. The cell has 144 sites, on r²SCAN's lattice, with one mean-value k-point and smooth cutoffs centred on 510 eV (HSE06 and HISS) and 540 eV (DD-r²SCAN and r²SCAN). Each charge's start came from a search of many sites, shapes and spins in r²SCAN and HSE06, on an earlier build. HSE06 relaxed those starts. To find two states that a downhill path joins, one charge's structure is then given the other charge and relaxed. Each method relaxed both states at those spins, and followed each along the line through the minima, with closed shells kept unpolarised. Lower electronic states were searched for at both minima's structures, and not at the other points. The points take a looser SCF tolerance than the default, which moved a test's energy by under 0.2 meV. Where the carrier leaves its orbital on the defect, the difference of the two curves is extended as a straight line. Levels have Kumagai and Oba's correction (Phys. Rev. B 89, 195205), and count from that method's own band edges. The ions beyond the cell are added, as a second vibration that a point charge displaces, to the relaxation energies, Huang–Rhys factors, light, barriers and cross-sections. Cross-sections follow Alkauskas, Yan and Van de Walle (Phys. Rev. B 90, 075202), on each method's anharmonic curves. All take HSE06's electron–phonon coupling with the bands within 26 meV of the edge, uncorrected for the cell's charge, and a point charge's Sommerfeld factor at HSE06's harmonic mean mass. That analysis is by our own code. There is no spin–orbit coupling, dispersion term, vibrational entropy or narrowing of the gap by vibrations.", "lab_check": {"result": "This kind missed most of the marks that were set before it was compared with measurements. Only its levels passed. The figures are HSE06's, mostly for Si, Ge and GaN, and no gate oxide or silicon nitride was checked.", "levels": "Passed in HSE06 and DD-r²SCAN, and missed in the other two. 55 of 57 were found, and missed by 0.13 eV on average (10% of the gap), and by up to 0.67. DD-r²SCAN's missed by 0.13, HISS's by 0.18 and r²SCAN's by 0.28. Differences within a host missed by 0.14 eV, which is 90% of their mean size, though those over 0.2 eV had the right sign in 93% of pairs. The only three in oxides (Ga₂O₃ and ZnO) were all about 0.4 eV too shallow (34 to 71% of their depth). HSE06's gaps of GaN and AlN are 8% too narrow, and the other hybrids' 5 to 16% too wide. Oxides' gaps may be further off.", "relaxation_energies": "Missed. 20 were too large by 0.17 eV on average (53% of the measured mean), as an offset and not a factor, and the other hybrids' were larger still. In GaN about 0.07 eV of that comes from how the measured ones are defined. Changes within a host were good to 28%, and those over 0.1 eV had the right sign in 96% of pairs. Ten phonon energies were 37% too low, largely as they leave out the ions beyond the cell.", "light": "Missed. All 16 energies were too low, by 0.45 eV on average (17%; DD-r²SCAN's missed by 12% and HISS's by 11%) and by up to 1.3 in ZnO, though changes over 0.2 eV within a host all had the right sign. Ten widths in GaN were within 11% on average, but their order was unreliable.", "cross_sections": "Missed badly. 30 of 44 got a value. The 16 that release under three times their relaxation energy were off by a median factor of 10, and by up to 10⁵. The other 14 were off by a median factor of about 6,000, and by up to 10¹⁰ or more, nearly all too low, as were all 7 at attractive centres.", "barriers": "Missed. The cross-sections' own had a value for only 11, which missed by 0.02 eV on average, or as much as their size. Of the 16 classical barriers on the curves, 8 were under 0.1 eV, and the rest were 0.12 to 2.3 eV. So a high barrier or a small cross-section here doesn't show that the real capture is slow."}, "known_error": "A random sample, of 69 levels of 25 defects, was repeated in HSE06 in a cell about twice as large, at one k-point. In gaps over 2 eV the levels moved by 0.3% of the gap on average, the relaxation energies by 1.5% of their mean and the barriers by 5% of theirs. In narrower gaps those were 1.3%, 7% and 27%, the last mostly in a few cases. Cross-sections typically moved under twofold, but at worst by over 10⁵ (in Ge). By the later, fuller set of those repeats, about one in nine distances between the minima, and one in seven Huang–Rhys factors, moved by 10% or more. Searching 26 crossings in all coordinates changed their barriers by about 20% of their mean, and lowered 5 by over 0.1 eV. In a small cell, VASP's HSE06 repeated 172 sums of the two relaxation energies to 0.3% of their mean in the wider gaps, and to 0.5% in the narrower. In one more it ended in another electronic state, and was 55% higher. A barrier that rests on an extended curve is rough. Searching 61 defects again, with three times the random moves, found a lower state at 7 of their 183 stable charges (4%).", "definitions": "Q is the mass-weighted distance along the straight line from the higher charge's minimum (x = 0) to the lower's (x = 1). A charge's relaxation energy is its energy at the other's structure above its own minimum. Its phonon energy is from the cell's curvature along Q about that minimum, and its Huang–Rhys factor counts the phonons in its relaxation. A barrier on the curves is the least classical energy at which the two states meet, with the carrier at its band's edge. Tunnelling or a crossing off the line can make a real activation energy far lower, and a repulsive centre's field adds to it. Marcus's is (released − λ)²/4λ, for the mean relaxation energy λ, where the two are within twofold. A capture is inverted if it releases more than the final charge's relaxation energy. Light's energies are vertical ones, between the level and that band's edge. They're given where they lie in the gap and both charges keep the carrier on the defect, and don't show that it glows. A width is at half height, for a Gaussian. It takes one vibration along the line for all those in the cell, and so is narrower than they would give wherever soft and stiff ones both take part. A cross-section is for direct capture by many phonons alone, into one final structure, and is the coefficient over √(3kT/m), with the density-of-states mass. It leaves out capture through excited or hydrogen-like states, other vibrations, Auger capture and light, so a real one can be far larger. The carrier is taken to be in its band, though many oxides trap holes by themselves. A host's atom between the sites, with an empty site beside it, has sometimes just swung aside by about 1 Å, with its bonds whole. A small v is a vacancy.", "notes_with_values_in_HSE06_unless_they_name_another_method": ["Some of these results are doubtful; see the notes after them."], "band_gap_eV": {"HSE06": 7.82, "DD-r²SCAN": 10.58, "HISS": 8.97, "r²SCAN": 6.61}, "level_above_valence_band_eV": {"HSE06": 3.38, "DD-r²SCAN": 5.32, "HISS": 4.14, "r²SCAN": 2.49}, "distance_between_the_minima_u½Å": {"HSE06": 2.99, "DD-r²SCAN": 3.01, "HISS": 3.01, "r²SCAN": 2.89}, "longest_move_of_an_atom_Å": {"HSE06": 0.2, "DD-r²SCAN": 0.2, "HISS": 0.21, "r²SCAN": 0.18}, "part_of_each_relaxation_energy_from_ions_beyond_the_cell_eV": 0.33, "states": [{"charge": -1, "net_spin_μB": 1, "structure_in_HSE06": "One Ga lies on a 4-fold site of Si, with 4 O at 1.77 to 1.92 Å. One Ga lies on a 4-fold site of Si, with 4 O at 1.78 to 1.90 Å. Those two atoms are 3.41 Å apart.", "relaxation_energy_eV": {"HSE06": 1.25, "DD-r²SCAN": 1.43, "HISS": 1.4, "r²SCAN": 0.94}, "phonon_energy_meV": {"HSE06": 28, "DD-r²SCAN": 30, "HISS": 30, "r²SCAN": 26}, "Huang_Rhys_factor": {"HSE06": 35.0, "DD-r²SCAN": 39.0, "HISS": 39.0, "r²SCAN": 26.0}}, {"charge": -2, "net_spin_μB": 0, "structure_in_HSE06": "One Ga lies on a 4-fold site of Si, with 4 O at 1.77 to 1.83 Å. One Ga lies on a 4-fold site of Si, with 4 O at 1.77 to 1.83 Å. Those two atoms are 3.09 Å apart.", "relaxation_energy_eV": {"HSE06": 1.46, "DD-r²SCAN": 1.57, "HISS": 1.55, "r²SCAN": 1.3}, "phonon_energy_meV": {"HSE06": 35, "DD-r²SCAN": 36, "HISS": 36, "r²SCAN": 33}, "Huang_Rhys_factor": {"HSE06": 35.0, "DD-r²SCAN": 37.0, "HISS": 37.0, "r²SCAN": 32.0}}], "electron_capture": {"reaction": "Ga_Si–Ga_Si(-1) + e⁻ → Ga_Si–Ga_Si(-2)", "centre": "repulsive", "energy_released_eV": {"HSE06": 4.44, "DD-r²SCAN": 5.26, "HISS": 4.84, "r²SCAN": 4.12}, "Marcus's_barrier_eV": {"HSE06": 1.75, "DD-r²SCAN": 2.36, "HISS": 1.91, "r²SCAN": 1.99}, "emitted_light_eV": {"HSE06": 2.98, "DD-r²SCAN": 3.69, "HISS": 3.28, "r²SCAN": 2.81}, "its_width_at_0_K_eV": {"HSE06": 0.66, "DD-r²SCAN": 0.67, "HISS": 0.67, "r²SCAN": 0.64}, "absorbed_light_that_frees_the_carrier_eV": {"HSE06": 5.7, "DD-r²SCAN": 6.69, "HISS": 6.24, "r²SCAN": 5.06}, "doubts_on_the_cross_section": "In HSE06 the capture releases over three times its relaxation energy, where one vibration gives far too little, and other routes usually take over. A point charge overstates the repulsion of so heavy or weakly screened a carrier.", "direct_multiphonon_cross_section_at_300_K_cm²": {"HSE06": "under 1e-24", "DD-r²SCAN": "under 1e-24", "HISS": "under 1e-24", "r²SCAN": "under 1e-24"}, "in_HSE06": {"coupling_eV_per_u½Å": 0.0079, "coupling_taken_at": "Ga_Si–Ga_Si(-2)", "Sommerfeld_factor_at_300_K": 3.5e-05}}, "hole_capture": {"reaction": "Ga_Si–Ga_Si(-2) + h⁺ → Ga_Si–Ga_Si(-1)", "centre": "attractive", "energy_released_eV": {"HSE06": 3.38, "DD-r²SCAN": 5.32, "HISS": 4.14, "r²SCAN": 2.49}, "barrier_rests_on_an_extended_curve_in": "HSE06, DD-r²SCAN, HISS and r²SCAN", "barrier_on_the_curves_eV": {"DD-r²SCAN": "over 2.5"}, "Marcus's_barrier_eV": {"HSE06": 0.75, "DD-r²SCAN": 2.44, "HISS": 1.2, "r²SCAN": 0.41}, "emitted_light_eV": {"HSE06": 2.12, "DD-r²SCAN": 3.89, "HISS": 2.74, "r²SCAN": 1.55}, "its_width_at_0_K_eV": {"HSE06": 0.6, "DD-r²SCAN": 0.65, "HISS": 0.64, "r²SCAN": 0.53}, "absorbed_light_that_frees_the_carrier_eV": {"HSE06": 4.84, "DD-r²SCAN": 6.89, "HISS": 5.69, "r²SCAN": 3.79}, "doubts_on_the_cross_section": "With the coupling at Ga_Si–Ga_Si(-2) instead, HSE06 gives 2.9e-22 cm². An attractive centre often captures much faster through its hydrogen-like states.", "direct_multiphonon_cross_section_at_300_K_cm²": {"HSE06": 2.2e-20, "DD-r²SCAN": "under 1e-24", "HISS": 3e-23, "r²SCAN": 7.7e-18}, "in_HSE06": {"coupling_eV_per_u½Å": 0.023, "coupling_taken_at": "Ga_Si–Ga_Si(-1)", "Sommerfeld_factor_at_300_K": 130.0, "coefficient_at_300_K_cm³_per_s": 1.2e-13, "cross_section_cm²": {"150 K": 1.5e-20, "450 K": 5.4e-20}, "its_activation_energy_near_300_K_eV": 0.04}}, "agreement_between_methods": {"the_level_lies": {"in the gap's lower half": "HSE06, HISS and r²SCAN", "in the gap's upper half": "DD-r²SCAN"}, "the_lower_barrier_on_the_curves_is": {"the electron's": "HSE06, DD-r²SCAN and HISS", "neither, within 0.05 eV or both too high": "r²SCAN"}, "the_electron's_capture_is": {"inverted": "HSE06, DD-r²SCAN, HISS and r²SCAN"}, "the_hole's_capture_is": {"inverted": "HSE06, DD-r²SCAN, HISS and r²SCAN"}, "range_of_λ_among_the_hybrids_as_percent_of_its_mean": 10}, "atoms_in_HSE06": {"orbital_that_takes_the_carrier": "By Löwdin's projections at x = 0.5 and one k-point, which can make like atoms differ, it has 84% on O7 (mostly p), and 0% on the half of the atoms that is furthest from the defect.", "bonds_and_near_distances_that_change_most_Å_from_-1_to_-2": ["O7–Ga1 1.918 → 1.771", "O7–Ga2 1.900 → 1.766", "O3–Ga2 1.780 → 1.831", "O2–Ga1 1.775 → 1.824", "O5–Ga2 1.782 → 1.827", "O1–Ga1 1.772 → 1.815"], "columns": "atom | place at x = 0, in Å from the defect's middle | move to x = 1, in Å | moments at x = 0 and 1, in μB | Bader charges likewise", "nearest_atoms": ["Ga1 | -0.47 1.32 0.98 | -0.04 -0.12 -0.13 | 0.02 0.00 | 2.04 2.03", "Ga2 | 0.47 -1.32 -0.98 | -0.12 0.16 0.02 | 0.02 0.00 | 2.04 2.03", "O2 | -1.07 2.81 0.23 | -0.10 0.02 0.14 | 0.01 0.00 | -1.53 -1.55", "O3 | 1.43 -0.60 -2.29 | 0.06 -0.09 -0.01 | 0.02 0.00 | -1.52 -1.55", "O4 | -0.64 -2.60 -1.51 | 0.02 -0.01 0.03 | 0.00 0.00 | -1.53 -1.56", "O5 | 1.46 -1.78 0.43 | -0.02 0.03 -0.04 | 0.00 0.00 | -1.53 -1.55", "O6 | -1.49 0.52 2.21 | 0.04 0.06 0.08 | 0.02 0.00 | -1.52 -1.55", "O7 | -0.72 0.06 -0.45 | -0.03 0.11 -0.13 | 0.89 0.00 | -0.71 -1.33"]}, "curves_in_HSE06": {"columns": "x | Q in u½Å | the cell's energy in eV above its own minimum, of Ga_Si–Ga_Si(-1) | of Ga_Si–Ga_Si(-2). Brackets mark a point that the curve leaves out, as one charge's electrons are changing their state there or before it, and a dash one that wasn't obtained.", "points": ["-1.82 | -5.45 | 2.603 | 7.230", "-1.33 | -3.96 | 1.395 | 5.165", "-0.85 | -2.54 | 0.589 | 3.462", "-0.40 | -1.18 | 0.131 | 2.089", "0.00 | 0.00 | 0.000 | 1.132", "0.25 | 0.75 | 0.055 | 0.660", "0.50 | 1.49 | 0.225 | 0.304", "0.75 | 2.24 | 0.515 | 0.079", "1.00 | 2.99 | 0.923 | 0.000", "1.66 | 4.96 | (2.368) | 0.613", "1.99 | 5.93 | – | 1.411", "2.32 | 6.93 | – | 2.608"]}, "host_crystal": {"primitive_cell_Å": ["4.9192 0.0000 0.0000", "-2.4596 4.2602 0.0000", "0.0000 0.0000 5.4160"], "supercell_matrix": [[-2, 1, 0], [-2, -3, 0], [2, 1, 2]], "nearest_image_Å": 13, "means_over_directions_in_r²SCAN": {"optical_permittivity": 2.4, "static_permittivity": 4.5, "mean_longitudinal_optical_phonon_meV": 124}, "masses_of_one_band_and_valley_in_HSE06": {"electron": {"density_of_states": 0.49, "harmonic_mean": 0.49}, "hole": {"density_of_states": 4.2, "harmonic_mean": 3.0}}}, "notes_on_the_results": {"notes_with_values_in_HSE06_unless_they_name_another_method": ["In the search for starts this pair at -2 lay above its separated parts at every Fermi level, so there it isn't bound, and would last only while they can't move.", "A level that involves a strongly relaxed state can depend on the cell. "]}, "run_times": ["HSE06 relaxation and search for lower electronic states in our DFT code, 3 runs (144 atoms): 17 to 28 s each on one H100.", "HSE06 in our DFT code: both charges' relaxations, the points of both curves, and the searches for lower electronic states (144 atoms): 128 s on one H100.", "HSE06 relaxation of the perfect supercell, and band edges in the primitive cell, in our DFT code (144 atoms): 15 s on one H200.", "HSE06 electron–phonon couplings with the band edges in our DFT code (144 atoms): 115 s on one H100.", "DD-r²SCAN in our DFT code: both charges' relaxations, the points of both curves, and the searches for lower electronic states (144 atoms): 219 s on one H100.", "DD-r²SCAN relaxation of the perfect supercell, and band edges in the primitive cell, in our DFT code (144 atoms): 14 s on one H200.", "HISS in our DFT code: both charges' relaxations, the points of both curves, and the searches for lower electronic states (144 atoms): 212 s on one H100.", "HISS relaxation of the perfect supercell, and band edges in the primitive cell, in our DFT code (144 atoms): 24 s on one H200.", "r²SCAN in our DFT code: both charges' relaxations, the points of both curves, and the searches for lower electronic states (144 atoms): 552 s on 32 vCPUs (Intel Xeon 6975P-C).", "r²SCAN relaxation of the perfect supercell, and band edges in the primitive cell, in our DFT code (144 atoms): 10 s on 32 vCPUs (AMD EPYC)."]}